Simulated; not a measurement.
{"formula": "NaCl", "space_group": "Fm-3m", "property": "relaxed structure and ground state", "method": {"name": "LDA", "program": "dft", "in_general": "The crystal is relaxed with density functional theory in a plane-wave PAW code, using LDA, the local density approximation, with spin. DFT starts from a learned potential's guess (PET-MAD or PET-OMat) where that lies near the starting structure, and from the starting structure too where the guess goes far. A few collinear magnetic orders are tried wherever a moment survives, and the relaxation keeps the starting symmetry unless such an order lowers it. All this is at 0 K, for perfectly ordered crystals, without zero-point energy, spin–orbit coupling, a Hubbard U or long-range dispersion forces.", "caveats": ["Its PAW files were made for PBE, and in tests two programs' LDA formation energies typically differed by 0.01 eV per atom, and by 0.02 in oxides."]}, "structure": {"cell": {"a": 5.463}, "sites": [["Na", "4a", 0, 0, 0], ["Cl", "4b", 0.5, 0.5, 0.5]], "relaxed_in": "LDA", "starting_structure": "a measured one from the Crystallography Open Database", "before_relaxation": {"space_group": "Fm-3m", "cell": {"a": 5.639}, "sites": [["Na", "4a", 0, 0, 0], ["Cl", "4b", 0.5, 0.5, 0.5]]}}, "values": {"volume_Å3_per_atom": 20.38, "density_g_per_cm3": 2.38, "formation_energy_eV_per_atom": -1.98, "band_gap_eV": 5.08, "least_direct_gap_eV": 5.08, "magnetic_order": "none"}, "measured": ["Measured at 295 K: a = 5.639 Å (Jürgens et al., Inorganic Chemistry, 2000; COD 4300180). The relaxed volume is 9.1% smaller."], "notes_on_the_results": {"notes": ["Relaxed NaCl: space group Fm-3m, 2 atoms in the primitive cell, 20.38 Å³ per atom, 2.38 g/cm³", "Neighbours: Na has 6 Cl at 2.73 Å [NaCl₆ octahedron]. Cl has 6 Na at 2.73 Å. The shortest Na–Na distance is 3.86 Å.", "Formation energy: −1.980 eV per atom, from bcc Na (space group Im-3m) and Cl₂ molecules.", "Magnetism: no moments survive from a start with parallel spins.", "Band gap (LDA): 5.08 eV, direct, at Γ."]}, "run_times": {"this_calculation": ["LDA single point, 2 runs (2 atoms): 1 s (6×6×6 k-mesh, spin-polarised) and 1 s (1,024 k-points) on 4 vCPUs (Intel Xeon).", "LDA relaxation (2 atoms, 6×6×6 k-mesh, 4 steps): 3 s on 4 vCPUs (Intel Xeon).", "LDA single point with band energies, 2 runs (2 atoms, 6×6×6 k-mesh): 1 s (bands at 2 k-points) and 2 s (bands at 68 k-points) on 4 vCPUs (Intel Xeon).", "Together these used 32 vCPU-seconds."]}}